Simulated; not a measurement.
{"formula": "Ca2Ni3B6", "space_group": "Cmmm", "property": "orbital make-up of the electronic states", "method": {"name": "r²SCAN, with Löwdin's projections of the states", "program": "our DFT code", "known_error": "In our tests on 61 crystals, our DFT code and VASP agreed within 0.05 eV on a centre and 1 point on a share nine times in ten, but another choice of orbitals often changes a share by 10 to 60% of itself, and typically moves a centre by 0.1 eV, or by 0.3 for an early metal's d and 0.7 for a metal's p."}, "notes": ["Our DFT code projects the states on free atoms' orbitals, made orthogonal by Löwdin's method, and our own script averages over energy, so counts and shares are approximate.", "A shell's centre is the mean energy of the middle 80% of its filled states, over all its element's atoms, and its marks are the means around their 10% and 90% points. Its count includes its share of the bonds, so a formally empty shell has one too.", "Energies are from the Fermi level, and states are counted down to −12 eV, or −17 for B 2p. A shell may have gaps between its marks, so its centre is a mean and needn't be a level. Weight in a distant band can pull a mark far out, and the centre too.", "Densities of states are of both spins, and are converged to about 5%, except beside narrow peaks and in dips. Those at the Fermi level are averaged over about 0.1 eV, so beside a steep edge they take in its tail.", "The rest of the states lies in shells that aren't named, such as most elements' outer s, or in no orbital, as between the atoms. Most metals' empty p shells aren't projected on, so their neighbours' counts and shares take in part of that weight.", "The empty d shell of Ca is projected on for the shares, and not for the counts.", "The d shell of Ca is wide enough to take in part of the neighbours' states, so its weight at the Fermi level can be too high."], "values": {"filled_shells": {"Ni 3d": {"electrons_per_atom": 8.7, "centre_eV": -2.3, "lower_mark_eV": -3.9, "upper_mark_eV": -1.0}, "B 2p": {"electrons_per_atom": 2.7, "centre_eV": -3.73, "lower_mark_eV": -8.3, "upper_mark_eV": -0.8}}, "states_at_the_fermi_level_per_eV_per_atom": 0.26, "mean_states_per_eV_per_atom_in_ranges_from_the_fermi_level": {"−1.5 to 0 eV": 0.62, "−0.3 to 0 eV": 0.25, "0 to 0.3 eV": 0.24, "0 to 1.5 eV": 0.28}, "shares_at_the_fermi_level_percent": {"B 2p": 44, "Ni 3d": 37, "Ca 3d": 11, "the rest": 9}, "states_at_the_fermi_level_per_eV_per_atom_of_its_element": {"Ca 3d": 0.16, "Ni 3d": 0.35, "B 2p": 0.21}}, "structure": {"cell": {"a": 7.706, "b": 8.664, "c": 3.453}, "sites": [["Ca", "4i", 0, 0.2243, 0], ["Ni", "2c", 0.5, 0, 0.5], ["Ni", "4g", 0.2763, 0, 0], ["B", "4h", 0.1142, 0, 0.5], ["B", "8q", 0.2382, 0.3505, 0.5]], "relaxed_in": "r²SCAN", "starting_structure": "a calculated one from the Alexandria database"}, "ground_state": {"method": "r²SCAN", "program": "our DFT code", "energy_above_hull_meV_per_atom": 81, "magnetic_order": "none"}, "notes_on_the_results": {"notes": ["Within 1.5 eV of the Fermi level the density of states, per eV and atom and averaged over about 0.1 eV, is highest (1.25) at the lower end of that range. Within 1.5 eV of the Fermi level it is lowest (0.22) at +0.25 eV."]}, "run_times": {"this_property": ["Our DFT code, r²SCAN single point with density of states, 2 runs (11 atoms, 360 k-points, 2,736-point k-mesh for the density of states): 13 to 16 s each on 16 vCPUs (AMD EPYC).", "Of these, the runs added for the analysis of the shells (methods run: r²SCAN) used 3.5 vCPU-minutes.", "Of these, the runs added for the analysis of the Fermi level (methods run: r²SCAN) used 4.3 vCPU-minutes.", "A calculation may also rest on runs that weren't added for it."]}}